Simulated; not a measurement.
{"formula": "LaAg5Se4", "space_group": "Immm", "property": "relaxed structure and formation energy", "method": {"name": "r²SCAN", "program": "dft", "known_error": "On compounds other than oxides and halides in our tests, it missed measured formation enthalpies by 0.06 eV per atom and volumes by 1.6% on average. Its competing phases and elements may have used any of our builds. Put on one zero, their energies agreed within 0.13 meV per atom in nine of ten, but about one magnetic run in fifty ended in another state."}, "notes": ["A learned potential took the relaxation's first steps, and DFT finished it. No distortion of lower symmetry was looked for, except any that an order of spins or orbitals brings, so the crystal may be unstable against one.", "The hull is built from a list of measured and predicted phases of these elements, in the same method. Most of those were relaxed by a learned potential and then loosely by DFT, which in a few left the potential's cell as it was.", "In our tests the cohesive energies of 22 transition metals missed by 0.4 eV per atom on average, and a compound carries its elements' errors in proportion.", "A label such as Ag1 counts that element's sites, in the structure's order.", "The formation energy is relative to fcc Ag, double hcp La and trigonal Se.", "Our list of phases has no other structure of this formula, so none was compared.", "r²SCAN puts Cu's and Ag's filled d levels too high, so such a compound's gap is typically 0.6 to 1.1 eV too narrow, and can close."], "caution": "Some of these results are doubtful; see the notes after them.", "structure": {"cell": {"a": 4.337, "b": 7.828, "c": 14.386}, "sites": [["Ag", "2a", 0, 0, 0], ["Ag", "8l", 0, 0.2132, 0.3174], ["La", "2d", 0.5, 0, 0.5], ["Se", "4h", 0, 0.271, 0.5], ["Se", "4j", 0.5, 0, 0.2866]], "relaxed_in": "r²SCAN", "before_relaxation": {"source": "a calculated one from the Alexandria database", "space_group": "Immm", "cell": {"a": 4.379, "b": 7.818, "c": 14.532}, "sites": [["Ag", "2a", 0, 0, 0], ["Ag", "8l", 0, 0.2112, 0.3186], ["La", "2d", 0.5, 0, 0.5], ["Se", "4h", 0, 0.271, 0.5], ["Se", "4j", 0.5, 0, 0.287]]}}, "values": {"formation_energy_eV_per_atom": -0.64, "energy_above_hull_meV_per_atom": 52, "cohesive_energy_eV_per_atom": 3.48, "band_gap_eV": 0.0, "states_at_fermi_level_per_eV_per_atom": 0.003, "unenhanced_sommerfeld_coefficient_mJ_per_K2_per_mol_of_atoms": 0.007, "density_g_per_cm3": 6.76, "volume_Å3_per_atom": 24.42, "magnetic_order": "none", "dimensions_of_bonding": 3, "is_polar": false, "nearest_neighbours_Å": {"Ag–Se": 2.67, "La–Se": 3.03}, "neighbours": {"Ag1": "4 Se at 2.81 Å [AgSe₄ square, angles 79 to 101°]", "Ag2": "4 Se (1 at 2.67, 1 at 2.70 and 2 at 2.77 Å) and 3 Ag (2 at 2.97 and 1 at 3.34 Å) [AgSe₄ tetrahedron, angles 103 to 114°]", "La": "6 Se (4 at 3.03 and 2 at 3.07 Å) [LaSe₆ octahedron]", "Se1": "4 Ag (2 at 2.67 and 2 at 2.81 Å) and 2 La at 3.03 Å", "Se2": "6 Ag (2 at 2.70 and 4 at 2.77 Å) and 1 La at 3.07 Å"}, "shortest_distances_of_other_pairs_Å": {"Ag–La": 3.79}, "lowest_mixture_of_other_formulas": [{"formula": "Ag2Se", "space_group": "P2_12_12_1", "share_of_atoms": 0.6, "formation_energy_eV_per_atom": -0.132, "structure_is_from": "the Materials Project"}, {"formula": "LaAgSe2", "space_group": "P2_1/c", "share_of_atoms": 0.4, "formation_energy_eV_per_atom": -1.533, "structure_is_by_analogy": true}], "energy_above_that_mixture_meV_per_atom": 52}, "notes_on_the_results": {"notes": ["The states at the Fermi level are averaged over about 0.1 eV. The mesh of k-points doesn't resolve so few, so they and the Sommerfeld coefficient are only rough.", "In a separate calculation of its elastic constants at 0 K, a strain lowered the structure's energy, so it came out mechanically unstable. These values are for it undistorted.", "Through its 4 Se, Ag1 shares edges with 2 Ag and 2 La, and corners with 8 Ag (Ag–Se–Ag 96°) and 4 La. Through its 4 Se, Ag2 shares edges with 3 Ag and 2 La, and corners with 12 Ag (Ag–Se–Ag 96 to 162°) and 1 La. Through its 6 Se, La shares edges with 10 Ag and 2 La, and corners with 8 Ag.", "No lower state came from starting with parallel spins.", "Any gap is under 0.05 eV, as the valence and conduction bands touch or nearly do. They are at most 0.01 eV apart."]}, "run_times": {"relaxation_and_ground_state": ["The learned potential PET-MAD, first guess at the structure, which DFT may not use (10 atoms): 15 s on 4 vCPUs (AMD EPYC).", "r²SCAN single point, 5 runs (10 atoms): from 15 s (48 k-points, spin-polarised) to 43 s (432 k-points) on 4 vCPUs (AMD EPYC), summing to 1.9 min.", "r²SCAN relaxation (10 atoms, 160 k-points, 6 steps): 15 s on 16 vCPUs (AMD EPYC).", "r²SCAN single point with band energies, 2 runs (10 atoms, 192 k-points): 14 s (bands at 176 k-points) and 33 s (bands at 589 k-points) on 16 vCPUs (AMD EPYC).", "r²SCAN single point with band energies (10 atoms, 192 k-points, bands at 12 k-points): 16 s on 4 vCPUs (AMD EPYC).", "Together these used 26 vCPU-minutes."]}}